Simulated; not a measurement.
{"formula": "Tl2TeO3", "space_group": "P2_1/c", "property": "point defect", "of": {"defect": "Sb on Te's site"}, "method": {"name": "r²SCAN+rVV10 supercell at one k-point, searched from several starting structures in PBEsol, corrected for its size, and set against HSE06's band edges", "program": "VASP 6.6.1, with our DFT code for the band edges and the permittivity, and pydefect 0.10.1 for the correction"}, "notes": ["Charges from +1 to −1 were calculated, in a supercell of 48 atoms whose images lie 9.6 Å apart. There, at one mean-value k-point, away from Γ, VASP relaxed ten defect structures with PBEsol, and then, with r²SCAN+rVV10, the best at each charge that the defect held. A relaxation stops, often at its first step in the second functional, once it is predicted to gain under 4 meV more in the first or 8 meV in the second, and that gain is counted. One that runs out of steps may have up to 50 meV left. The size correction (after Kumagai and Oba) uses a static permittivity of 17 to 20 by axis.", "Only the nearest neighbours are listed, so longer bonds may be left out. In such a compound of Tl, HSE06's gap may be too wide as well as too narrow, and the levels' depths err with it. The edges' error also passes into the formation energies of charged states, and of those with a shallow or localised carrier.", "The remaining notes are on the crystal's structure and ground state.", "The gap in r²SCAN+rVV10 is typically 20 to 30% too narrow, by our tests."], "caution": "Some of these results are doubtful; see the notes after them.", "values": {"host_band_gap_eV": 3.1, "stable_charges": [1, -1], "further_charges_may_be_stable": true, "transition_levels": [{"charges": "+1/-1", "above_valence_band_eV": 0.96, "below_conduction_band_eV": 2.13}], "formation_energy_with_fermi_level_at_valence_band_top_eV": {"+1": 0.69, "-1": 2.62}, "formation_energy_with_fermi_level_in_mid_gap_eV": 1.07, "growth_for_these_energies": {"favours_the_defect": "most", "chemical_potentials_from_elements_at_0_K_eV": {"Sb": -1.73, "Te": -0.41}, "in_equilibrium_with": ["solid Tl₂Te from the Materials Project", "solid Tl₅SbO₅ from the Materials Project", "solid TlSbO₃ from the Materials Project"]}}, "structure": {"cell": {"a": 8.877, "b": 4.824, "c": 11.693, "beta": 109.48}, "sites": [["Tl", "4e", 0.0044, 0.2348, 0.3854], ["Tl", "4e", 0.3079, 0.2305, 0.1884], ["Te", "4e", 0.3339, 0.7494, 0.4291], ["O", "4e", 0.1142, 0.7006, 0.3424], ["O", "4e", 0.3312, 0.1384, 0.4265], ["O", "4e", 0.4078, 0.6956, 0.2976]], "relaxed_in": "r²SCAN+rVV10", "starting_structure": "a calculated one from the Materials Cloud three-dimensional crystals database, as copied in the data set Massive Atomic Diversity"}, "ground_state": {"method": "r²SCAN+rVV10", "program": "our DFT code", "energy_above_hull_meV_per_atom": 0, "magnetic_order": "none"}, "notes_on_the_results": {"notes": ["Aligned by the mean electrostatic potential, HSE06's valence-band top lies 0.28 eV below r²SCAN+rVV10's, and its conduction-band bottom 0.22 eV above r²SCAN+rVV10's, whose gap is 2.60 eV with the supercell's settings. These values leave out spin–orbit coupling, which narrows the ground state's gap by 0.10 eV. Unless it is said below, a deep level stays put while those edges move, so its depth changes by that edge's shift.", "The level (+1/−1) takes more than one electron at once, but there the charge 0 lies 0.03 eV higher with its hole self-trapped (and its self-interaction taken out), so near that a negative U isn't shown.", "At a charge of −1, it has 3 O at 1.96 Å, where Te had 3 O at 1.88 Å. At a charge of +1, it has 4 O at 1.86 to 1.95 Å, where Te had 3 O at 1.88 Å, and lies 0.5 Å off the site, and one O atom has moved 1.6 Å off its site.", "The following capture's numbers are only for information, and aren't settled, since one of its two states is never stable. At a charge of 0 the defect can capture an electron from the conduction-band bottom, which frees 2.16 eV. The atoms then move, by 8.2 amu^½ Å in mass-weighted distance, and give 0.87 eV to phonons, so the emission peaks at 1.29 eV. Of that relaxation, 0.25 eV is the correction for the cell's size, mostly for the ions' polarisation beyond it. The motion and its forces are only those within the cell. By the forces that set off that motion, the phonons' mean energy is 43 meV, and so the Huang–Rhys factor is 20. That makes the band 0.46 eV wide at half its height in the cold, and 0.55 eV at 300 K. The two states' parabolas cross 0.48 eV up, which is the classical barrier to capture without light. Any error in HSE06's gap passes into these energies. This capture is at the level (0/−1), 0.94 eV above the valence-band top and 2.16 eV below the conduction-band bottom. That isn't among the levels above, since the state at a charge of 0 misses being stable by 0.03 eV where it comes nearest. In that state the hole traps itself. 29% of its orbital is on one Sb, with 50% in all on four O nearby. The Sb's 3 bonds to O, of 1.96 Å, shorten by between 0.01 and 0.04 Å. Farther out, one O at 3.10 Å moves most, by 0.57 Å inwards.", "With the Fermi level at the valence-band top, the formation energy is 1.68 eV at a charge of 0. By these runs that charge is never stable.", "O₂ is taken as no richer than at 1000 K and 1 bar, and all else is at 0 K. With the Fermi level less than 0.48 eV below the conduction-band bottom its energy is below zero, so it would form until it had pushed the Fermi level back."], "on_the_method": {"known_error": "Twenty donors' levels were 0.15 eV from measured ones on average, but the seven deeper than 0.1 eV were 0.4 off and the worst 1.4; formation energies were 0.5 eV off for Schottky and Frenkel pairs, nearly all in halides, and a like calculation of neutral oxygen vacancies was 0.8 eV off."}}, "run_times": {"this_property": ["Our DFT code, r²SCAN single point (24 atoms, 18 k-points): 15 s on 4 vCPUs (AMD EPYC).", "Our DFT code, r²SCAN single point (24 atoms, 96 k-points): 14 s on 16 vCPUs (AMD EPYC).", "Our DFT code, r²SCAN single point with band energies, 4 runs (24 atoms, 18 k-points): from 8 s (bands at 15 k-points) to 21 s (bands at 74 k-points) on 16 vCPUs (AMD EPYC), summing to 54 s.", "Our DFT code, HSE06 single point with band energies (24 atoms, 18 k-points, bands at 2 k-points): 3.0 min on 16 vCPUs (AMD EPYC).", "Our DFT code, r²SCAN single point with band energies (24 atoms, 50 k-points, bands at 4 k-points): 27 s on 4 vCPUs (Intel Xeon Platinum 8175M).", "Our DFT code, r²SCAN DFPT Γ-point phonons, permittivity and Born charges with their ground state (24 atoms, 36 k-points, further k-points of its own for the field's response): 2.1 min on 16 vCPUs (Intel Xeon 6975P-C).", "pydefect, finite-size charge corrections, 17 runs: 2 to 4 s each on 4 vCPUs, summing to 48 s.", "Its runs, timed or not, include those on the perfect crystal, and any on an element, but not those behind its hull of competing phases."]}}